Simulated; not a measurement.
{"formula": "PdAu3", "space_group": "Pm-3m", "property": "relaxed structure and ground state", "method": {"name": "optB86b-vdW", "program": "VASP 6.6.1", "in_general": "The crystal is relaxed with density functional theory in VASP, a plane-wave PAW code, using optB86b-vdW, a nonlocal van der Waals functional, with spin. DFT starts from a learned potential's guess (PET-MAD or PET-OMat) where that lies near the starting structure, and from the starting structure too where the guess goes far. A few collinear magnetic orders are tried wherever a moment survives, and the relaxation keeps the starting symmetry unless such an order lowers it. All this is at 0 K, for perfectly ordered crystals, without zero-point energy, spin–orbit coupling or a Hubbard U. VASP gives the energies, forces and stresses, and our own optimiser moves the atoms and the cell, with the stress corrected for the finite cutoff.", "caveats": ["It usually exists as a random alloy. This is an ordered model of it, of the Cu₃Au type."]}, "structure": {"cell": {"a": 4.064}, "sites": [["Pd", "1a", 0, 0, 0], ["Au", "3c", 0, 0.5, 0.5]], "relaxed_in": "optB86b-vdW", "starting_structure": "a calculated one from the Materials Project", "before_relaxation": {"space_group": "Pm-3m", "cell": {"a": 4.071}, "sites": [["Pd", "1a", 0, 0, 0], ["Au", "3c", 0, 0.5, 0.5]]}}, "values": {"volume_Å3_per_atom": 16.78, "density_g_per_cm3": 17.25, "formation_energy_eV_per_atom": -0.075, "band_gap_eV": 0.0, "magnetic_order": "none"}, "notes_on_the_results": {"notes": ["Relaxed PdAu₃: space group Pm-3m, 4 atoms in the primitive cell, 16.78 Å³ per atom, 17.25 g/cm³", "Neighbours: Pd has 12 Au at 2.87 Å [cuboctahedron]. Au has 4 Pd at 2.87 Å and 8 Au at 2.87 Å [cuboctahedron].", "Formation energy: −0.075 eV per atom, from fcc Pd (space group Fm-3m, ferromagnetic in optB86b-vdW, unlike the real metal) and fcc Au (space group Fm-3m).", "Magnetism: no moments. No lower state came from starting with parallel spins.", "Band gap (optB86b-vdW): none, so it is a metal. The density of states at the Fermi level, averaged over about 0.1 eV, is 0.34 per eV per atom."]}, "run_times": {"this_calculation": ["The learned potential PET-MAD, first guess at the structure, which DFT may not use (4 atoms): 17 s on 4 vCPUs (AMD EPYC).", "VASP, optB86b-vdW single point, 3 runs (4 atoms, light settings): from 21 s (5×5×5 k-mesh, spin-polarised) to 27 s (500 k-points) on 16 vCPUs, summing to 75 s.", "The learned potential PET-OMat, finite-difference Hessian to precondition DFT's relaxation, 2 runs (4 atoms): 7 to 8 s each on 4 vCPUs (AMD EPYC).", "VASP, optB86b-vdW relaxation, 2 runs (4 atoms): 74 s (250 k-points, 4 steps) and 1.7 min (13×13×13 k-mesh, 3 steps) on 16 vCPUs.", "VASP, optB86b-vdW single point with band energies (4 atoms, 686 k-points, bands at 78 k-points): 42 s on 16 vCPUs (Intel Xeon).", "Together these used 81 vCPU-minutes."]}}